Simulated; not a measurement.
{"formula": "SrCa2S3", "space_group": "Immm", "property": "lattice thermal conductivity", "of": {"temperature_K": 300}, "method": {"name": "the phonons' Boltzmann equation with three-phonon, four-phonon and isotope scattering, and wave-like tunnelling between branches, on forces from r²SCAN", "program": "The DFT code, phono3py 4.13 and FourPhonon 1.3, with our own scripts for the force constants", "known_error": "In our test of r²SCAN near 300 K on 44 crystals that are bonded in three dimensions, it lay typically 13% above single crystals' measured values and 50% above polycrystals', and one in ten was off by a factor of 2."}, "notes": ["Sr and Ca are ordered here on sites with like surroundings, over which a real sample may mix them at random. The conductivity is the ordered model's. Scattering by disorder is left out, so the disordered alloy's may be several times lower, above all where it mixes unlike masses.", "The conductivity is a mean over directions, for the perfect lattice as it is at 0 K, whether or not that survives to this temperature.", "The force constants were fitted to the forces in 156 randomly displaced supercells, with Born charges found by perturbation theory with r²SCAN.", "The strongest bonds set the cubic forces' share, which says little of a loosely held atom.", "The carriers' medians are weighted by the heat that each mode carries, and that of the free path needn't be the product of the other two. These medians follow whichever modes still carry the heat, so more scattering can raise them.", "Branches are counted from the lowest at each wavevector.", "The phonons' mesh has 2,210 wavevectors, and a listed mode's share of the heat is that of all its equivalent wavevectors together. The modes nearest Γ also stand for the longer waves that the mesh misses, so their shares, and those of the lowest frequencies, depend on the mesh.", "Tunnelling between branches is in the conductivity, and is left out of the shares of the heat and of the medians.", "The grains' walls are taken to scatter every phonon. The values by axis within one grain include tunnelling.", "An element's sites are numbered in the order in which the structure lists them.", "Wavevectors q are in the reciprocal axes of the conventional cell.", "The remaining notes are on the crystal's structure and ground state.", "The gap in r²SCAN is typically 20 to 30% too narrow, by our tests."], "caution": "The crystal's structure or ground state is in some doubt; see the notes after the results.", "values": {"conductivity_W_per_m_K": 9.4, "conductivity_by_axis_W_per_m_K": {"a": 10, "b": 10, "c": 7.8}, "isotopically_pure_conductivity_W_per_m_K": 9.6, "conductivity_in_100_nm_grains_W_per_m_K": 5.7, "conductivity_by_axis_within_one_100_nm_grain_W_per_m_K": {"a": 6.5, "b": 6.1, "c": 4.4}, "frequency_below_which_heat_is_carried_in_100_nm_grains_cm-1": {"50%": 106, "90%": 190}, "percent_of_heat_by_the_lowest_three_branches_in_100_nm_grains": 58, "lattice_thermal_diffusivity_mm2_per_s": 6.0, "isochoric_heat_capacity_MJ_per_m3_K": 1.57, "heat_carriers": {"median_free_path_nm": 34, "median_speed_km_per_s": 3.0, "median_lifetime_ps": 12, "percent_of_heat_capacity_that_carries_half_the_heat": 2.2}, "frequency_below_which_heat_is_carried_cm-1": {"50%": 74, "90%": 168}, "percent_of_heat_by_frequency_cm-1": {"0 to 25": 17, "25 to 50": 18, "50 to 75": 16, "75 to 100": 14, "100 to 125": 11, "125 to 150": 10, "150 to 175": 7, "175 to 200": 3, "200 to 225": 2, "over 225": 3}, "percent_of_heat_by_branch": {"1": 36, "2": 19, "3": 17, "4": 6, "5": 4, "6": 4, "7 to 18": 15}, "modes_that_carry_the_most_heat": [{"branch": 1, "at": "q = (1/17, 0, 0)", "equivalent_wavevectors": 2, "frequency_cm-1": 16, "speed_km_per_s": 3.3, "lifetime_ps": 620, "percent_of_heat": 3.4}, {"branch": 2, "at": "q = (0, 1/13, 0)", "equivalent_wavevectors": 2, "frequency_cm-1": 14, "speed_km_per_s": 3.2, "lifetime_ps": 710, "percent_of_heat": 3.2}, {"branch": 1, "at": "q = (1/17, 1/13, 1/5)", "equivalent_wavevectors": 8, "frequency_cm-1": 28, "speed_km_per_s": 3.2, "lifetime_ps": 180, "percent_of_heat": 3.0}, {"branch": 1, "at": "q = (0, 1/13, 0)", "equivalent_wavevectors": 2, "frequency_cm-1": 14, "speed_km_per_s": 3.2, "lifetime_ps": 600, "percent_of_heat": 2.7}, {"branch": 1, "at": "q = (0, 0, 1/5)", "equivalent_wavevectors": 2, "frequency_cm-1": 18, "speed_km_per_s": 3.3, "lifetime_ps": 400, "percent_of_heat": 2.5}, {"branch": 1, "at": "q = (1/17, 0, 1/5)", "equivalent_wavevectors": 4, "frequency_cm-1": 24, "speed_km_per_s": 3.2, "lifetime_ps": 240, "percent_of_heat": 2.2}, {"branch": 2, "at": "q = (1/17, 0, 1/5)", "equivalent_wavevectors": 4, "frequency_cm-1": 24, "speed_km_per_s": 3.2, "lifetime_ps": 220, "percent_of_heat": 2.2}, {"branch": 1, "at": "q = (1/17, 2/13, 1/5)", "equivalent_wavevectors": 8, "frequency_cm-1": 37, "speed_km_per_s": 3.2, "lifetime_ps": 88, "percent_of_heat": 1.2}], "heat_capacity_weighted_anharmonic_linewidth_percent_of_frequency": 0.93, "cubic_forces_at_classical_thermal_displacements_percent_of_harmonic": 17, "four_phonon_percent_of_heat_carrying_phonons_scattering": 11, "tunnelling_percent_of_conductivity": 2}, "structure": {"cell": {"a": 4.104, "b": 5.835, "c": 12.338}, "sites": [["Sr", "2a", 0, 0, 0], ["Ca", "4i", 0, 0, 0.3333], ["S", "2d", 0.5, 0, 0.5], ["S", "4j", 0.5, 0, 0.1744]], "relaxed_in": "r²SCAN", "starting_structure": "a calculated one from the Alexandria database"}, "ground_state": {"method": "r²SCAN", "program": "dft", "energy_above_hull_meV_per_atom": 18, "magnetic_order": "none"}, "notes_on_the_results": {"notes": ["The conductivity would be 17% higher without four-phonon scattering, and 1% lower in the relaxation-time approximation.", "Our own correction for the longest sound waves, which phono3py's mesh samples poorly, gives 9% of the conductivity.", "By the fitted force constants, the lowest optical mode at Γ is 122 cm⁻¹, moving the atoms mostly along a, with 58% of its kinetic energy on Sr, 23% on Ca and 20% on S (19% on S1); and the lowest mode of the waves that double the cell, at the zone-boundary point q = (0, 0, 1), is 76 cm⁻¹, moving the atoms mostly along b, with 65% of its kinetic energy on Sr, 22% on S (18% on S1) and 13% on Ca. A mode can be low because its atoms are heavy, so these shares needn't show which atom is held most loosely.", "A separate calculation of its harmonic spectrum, by frozen waves, found no imaginary mode at its own wavevectors.", "The remaining notes are on the crystal's structure and ground state.", "Another structure of this formula, one from OQMD in space group P-3m1, lies 6 meV per atom below the crystal."]}, "run_times": {"this_property": ["Drawing of randomly displaced supercells: 1 s on 4 vCPUs (AMD EPYC).", "r²SCAN single point, 156 runs: from 9 s (18 atoms, 12 k-points) to 25 s (30 atoms, 12 k-points) on 4 vCPUs (AMD EPYC), summing to 46 min.", "r²SCAN single point, 4 runs: from 7 s (18 atoms, 48 k-points) to 18 s (30 atoms, 32 k-points) on 16 vCPUs, summing to 50 s.", "r²SCAN DFPT permittivity and Born charges with their ground state (6 atoms, 64 k-points, further k-points of its own for the field's response): 23 s on 4 vCPUs (AMD EPYC).", "phono3py and FourPhonon, phonon Boltzmann transport with three-phonon scattering and randomly sampled four-phonon processes, after a fit of force constants to given forces (6 atoms, 2,210 three-phonon q-points): 6.6 min on 16 vCPUs (AMD EPYC).", "Together these used 5.1 vCPU-hours."]}}